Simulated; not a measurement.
{"material": "amorphous SiO₂/largely crystalline HfO₂ with an oxide layer of 75% Ti and 25% Lu", "family": "dipole layers between amorphous silica and largely crystalline hafnia", "design": {"dopant": "Ti", "codopant": "Lu", "share": 25}, "added_cations_1e14_per_cm2": {"Lu": 1.81, "Ti": 5.44}, "method": "Learned potentials made this structure. NEP89 quenched the two films, and PET-MAD relaxed them, and then, with every mass set to 25 u, melted the middle of the stack at 5000 K, held it at 3200 K for 4.5 ps, cooled it to 1400 K in 9 ps and then to 100 K, and relaxed it. r²SCAN at 500 eV (PAW, Γ point, dipole correction) then relaxed it for up to 12 steps, towards 0.12 eV/Å. Atoms tagged 0 stayed where the potentials put them, and those tagged 2 moved as one body. The undoped stacks' and crystalline oxides' values were calculated beforehand in the DFT code, with the same PAW files. A threshold shift is the vacuum step of a blank, which is the same stack with a layer of HfO₂, less this stack's.", "check_against_measurements": "This method missed its check: for six elements, differences between mean shifts were 0.32 V off, where 0.25 was allowed and predicting no change gives 0.44. That supports a large change's direction, and not its size. The other quantities are unchecked. No measured shift was compared for Lu. Measured with Ti alone, in other stacks: about +0.25 V for 1 nm of its oxide (Maeng et al., Applied Physics Letters 96, 082905, 2010).", "limits": "There is no silicon channel, gate metal or fixed charge, and the layer was put at the interface by hand. The potentials have no explicit long-range electrostatics. PET-MAD's energies favour large dipoles more than r²SCAN's do, so it probably exaggerates differences between layers. The slab's free faces can set its gap. The melt's height is fixed by an assumed volume for each oxide, which the added thickness mostly repeats.", "note": "This is one small glass. Its step scatters from glass to glass by 0.6 to 1.2 V, depending on the layer, so only the mean of many is a prediction. A state's shares are as the DFT code divides it among the atoms, and another division would give other shares.", "zero_of_the_shifts": "The blank only adds HfO₂ to HfO₂, which should shift nothing, yet its vacuum step lies 0.26 ± 0.05 V from that of the stack with no layer, for an unknown cause. So the zero of these shifts is unsure by about that much, and those from the blank were mostly more negative than the measured ones. This layer's mean shift is negative from the blank and positive from the stack with no layer, so the calculation doesn't show which way it moves a threshold.", "threshold_shift_of_all_cells_V": {"mean": -0.099, "standard_error": 0.064, "cells": 126, "mean_from_the_stack_with_no_layer": 0.167}, "r2SCAN": {"vacuum_step_hafnia_less_silica_eV": -0.641, "slab_gap_eV": 2.864, "highest_filled_state_shares": {"Si": 0.0, "O": 0.93, "Hf": 0.06, "Ti": 0.0, "Lu": 0.0}, "lowest_empty_state_shares": {"Si": 0.01, "O": 0.2, "Hf": 0.01, "Ti": 0.78, "Lu": 0.01}, "threshold_shift_V": -0.975, "largest_force_left_eV_per_angstrom": 0.083, "dopants": {"Lu": {"effective_coordination_number": 4.65, "oxygen_bond_angstrom": 2.175, "share_of_its_oxygens_on_Si": 0.1, "share_of_its_oxygens_on_Hf": 0.7}, "Ti": {"effective_coordination_number": 4.25, "oxygen_bond_angstrom": 1.866, "share_of_its_oxygens_on_Si": 0.43, "share_of_its_oxygens_on_Hf": 0.43}}, "Si_O_Si_bridges": 43, "oxygens_on_one_Si": 10, "O_O_bonds": 0}, "structure_from_the_learned_potentials": {"cell_angstrom": [10.5, 10.5, 29.0], "elements": "Si O Si O O O O O O Si O O O O Si Si O Si O Si O O O O Si O Si Si O O Si O O Si Si Si O O O Si O Si O O O Si Si Si Si O O O O O O O O O O O Si Si O O Si O O Si O O O O Hf O O O O O O O O O O O Hf Hf Hf O Hf O O O O O Hf Hf O O Hf O Hf O O O Hf O O O O Hf Hf O O Hf O O O O Hf Hf O O Hf Hf O O Hf O O Hf O O O Hf Hf O O O Hf O Hf O Hf O O O O Ti O O Ti Lu Ti Ti O Ti O Ti Lu O O O O O O O O", "tags": "11101010110010101110000110000110000010011010110111100110111000100001110011112122211211121222111221212222121122212221211121121112211112211221222211111111111111111111111", "positions_angstrom": [[4.895, 9.65, 11.777], [2.048, 2.498, 10.433], [1.304, 8.548, 10.906], [9.895, 1.526, 6.293], [6.204, 2.646, 12.444], [2.95, 8.216, 5.571], [3.86, 9.197, 12.933], [3.954, 6.67, 8.996], [8.815, 2.238, 12.337], [2.006, 3.006, 11.98], [7.539, 0.433, 5.524], [5.524, 9.154, 5.496], [1.373, 7.173, 11.792], [8.316, 4.594, 7.936], [7.796, 9.208, 11.629], [4.426, 3.384, 8.819], [6.382, 9.45, 12.401], [7.231, 4.452, 9.112], [3.508, 2.85, 12.604], [0.412, 2.685, 6.836], [1.203, 8.597, 7.482], [1.874, 0.763, 8.46], [1.94, 2.366, 6.42], [7.331, 5.813, 10.005], [8.246, 6.048, 11.314], [10.326, 4.081, 6.271], [7.068, 9.426, 5.966], [8.041, 10.284, 8.566], [0.317, 2.795, 8.465], [4.995, 8.782, 10.388], [2.124, 1.997, 15.772], [9.375, 7.399, 7.516], [2.1, 6.208, 7.065], [9.219, 7.242, 5.899], [4.06, 9.236, 6.225], [2.875, 1.327, 7.27], [1.545, 4.557, 11.982], [3.12, 4.274, 8.49], [8.546, 5.795, 5.574], [7.636, 3.179, 11.84], [8.882, 9.957, 12.558], [1.636, 7.568, 6.292], [8.074, 7.595, 11.675], [5.764, 4.244, 8.465], [7.606, 3.305, 10.226], [4.761, 2.29, 11.746], [8.265, 1.59, 6.401], [3.966, 8.294, 9.239], [0.906, 5.765, 11.13], [4.708, 3.069, 10.356], [7.738, 9.908, 10.128], [0.289, 7.352, 5.366], [3.415, 0.221, 6.226], [9.789, 5.626, 11.131], [2.554, 8.731, 9.898], [9.588, 9.929, 8.23], [7.717, 4.817, 12.444], [4.645, 0.716, 11.455], [10.422, 0.992, 10.428], [7.849, 1.303, 7.98], [10.303, 8.498, 8.28], [2.657, 5.803, 8.54], [1.428, 5.824, 9.595], [7.112, 9.356, 7.598], [8.732, 4.411, 6.392], [4.313, 8.902, 7.777], [8.168, 8.371, 5.365], [1.005, 1.721, 9.466], [1.251, 9.762, 11.984], [0.033, 8.301, 9.889], [4.19, 2.051, 7.916], [7.878, 3.098, 5.9], [4.527, 9.902, 18.154], [6.36, 3.405, 17.568], [0.726, 6.0, 19.984], [6.005, 0.926, 17.81], [0.764, 4.357, 23.634], [2.746, 5.638, 17.83], [4.266, 4.358, 23.634], [0.765, 9.607, 23.635], [9.517, 1.948, 21.625], [4.478, 0.852, 19.998], [4.714, 9.262, 16.337], [7.765, 9.606, 23.634], [7.824, 10.271, 18.131], [4.383, 4.512, 17.116], [5.796, 7.132, 19.504], [4.267, 9.606, 23.635], [2.464, 7.031, 19.428], [6.016, 9.924, 21.815], [6.014, 1.95, 21.625], [9.517, 9.923, 21.814], [4.094, 8.346, 19.333], [8.589, 7.928, 14.617], [2.101, 6.812, 16.213], [2.515, 8.456, 23.206], [4.262, 7.166, 23.572], [2.688, 0.266, 18.346], [9.516, 3.206, 23.207], [1.005, 3.159, 19.423], [4.266, 5.791, 22.104], [7.768, 4.357, 23.635], [7.768, 7.165, 23.575], [4.267, 1.916, 23.582], [9.756, 7.355, 19.61], [2.515, 4.675, 21.816], [4.211, 5.979, 20.069], [6.467, 8.863, 18.631], [9.516, 4.67, 21.812], [6.016, 3.206, 23.208], [9.516, 8.455, 23.206], [7.671, 0.858, 19.885], [0.766, 7.164, 23.579], [4.267, 0.544, 22.109], [2.51, 7.202, 21.621], [4.168, 3.247, 18.969], [0.766, 1.916, 23.581], [0.967, 3.101, 15.386], [7.807, 4.892, 18.143], [0.741, 9.936, 18.236], [2.518, 1.954, 21.627], [9.285, 9.17, 18.877], [9.682, 2.392, 19.517], [2.516, 3.208, 23.21], [0.662, 0.72, 19.919], [1.951, 8.177, 17.616], [2.594, 1.992, 19.502], [6.017, 4.674, 21.817], [6.017, 7.199, 21.623], [6.014, 2.268, 19.438], [7.752, 6.231, 19.894], [7.804, 3.477, 19.667], [0.196, 10.422, 14.207], [7.767, 0.541, 22.108], [0.765, 5.793, 22.105], [3.885, 6.14, 15.642], [5.736, 3.982, 15.174], [7.766, 1.915, 23.577], [0.767, 0.543, 22.108], [7.784, 10.432, 15.99], [7.768, 5.79, 22.106], [9.519, 7.199, 21.623], [6.016, 8.456, 23.205], [2.517, 9.927, 21.818], [0.357, 6.174, 15.515], [8.532, 2.478, 15.44], [0.964, 8.508, 19.756], [9.336, 6.91, 15.993], [9.446, 1.143, 17.888], [2.693, 0.861, 14.706], [10.013, 2.51, 16.429], [6.56, 2.028, 15.929], [10.141, 0.896, 12.245], [1.976, 9.894, 13.852], [8.005, 5.492, 15.87], [9.144, 9.59, 15.009], [3.4, 2.814, 16.404], [6.877, 5.159, 14.426], [4.605, 8.019, 14.704], [9.494, 3.708, 17.744], [5.903, 5.851, 17.934], [0.996, 2.025, 12.744], [1.065, 1.154, 16.754], [10.043, 8.864, 16.422], [2.32, 8.388, 14.814], [9.197, 6.526, 17.84], [6.079, 6.609, 14.037]]}, "structure_after_r2SCAN": {"cell_angstrom": [10.5, 10.5, 29.0], "elements": "Si O Si O O O O O O Si O O O O Si Si O Si O Si O O O O Si O Si Si O O Si O O Si Si Si O O O Si O Si O O O Si Si Si Si O O O O O O O O O O O Si Si O O Si O O Si O O O O Hf O O O O O O O O O O O Hf Hf Hf O Hf O O O O O Hf Hf O O Hf O Hf O O O Hf O O O O Hf Hf O O Hf O O O O Hf Hf O O Hf Hf O O Hf O O Hf O O O Hf Hf O O O Hf O Hf O Hf O O O O Ti O O Ti Lu Ti Ti O Ti O Ti Lu O O O O O O O O", "tags": "11101010110010101110000110000110000010011010110111100110111000100001110011112122211211121222111221212222121122212221211121121112211112211221222211111111111111111111111", "positions_angstrom": [[4.902, 9.695, 11.692], [2.076, 2.511, 10.4], [1.3, 8.55, 10.872], [9.895, 1.526, 6.293], [6.222, 2.667, 12.443], [2.95, 8.216, 5.571], [3.81, 9.253, 12.782], [3.954, 6.67, 8.996], [8.82, 2.23, 12.28], [2.028, 3.032, 11.941], [7.539, 0.433, 5.524], [5.524, 9.154, 5.496], [1.38, 7.19, 11.773], [8.316, 4.594, 7.936], [7.776, 9.208, 11.606], [4.426, 3.384, 8.819], [6.357, 9.455, 12.372], [7.226, 4.454, 9.099], [3.521, 2.858, 12.585], [0.412, 2.685, 6.836], [1.203, 8.597, 7.482], [1.874, 0.763, 8.46], [1.94, 2.366, 6.42], [7.331, 5.823, 9.968], [8.258, 6.061, 11.263], [10.326, 4.081, 6.271], [7.068, 9.426, 5.966], [8.041, 10.284, 8.566], [0.317, 2.795, 8.465], [5.02, 8.807, 10.329], [2.125, 2.05, 15.592], [9.375, 7.399, 7.516], [2.1, 6.208, 7.065], [9.219, 7.242, 5.899], [4.06, 9.236, 6.225], [2.875, 1.327, 7.27], [1.586, 4.585, 11.949], [3.12, 4.274, 8.49], [8.546, 5.795, 5.574], [7.654, 3.181, 11.802], [8.857, 9.96, 12.53], [1.636, 7.568, 6.292], [8.076, 7.609, 11.601], [5.764, 4.244, 8.465], [7.593, 3.294, 10.193], [4.782, 2.324, 11.728], [8.265, 1.59, 6.401], [3.966, 8.288, 9.225], [0.915, 5.783, 11.113], [4.714, 3.13, 10.362], [7.722, 9.927, 10.122], [0.289, 7.352, 5.366], [3.415, 0.221, 6.226], [9.8, 5.639, 11.1], [2.558, 8.729, 9.879], [9.588, 9.929, 8.23], [7.742, 4.817, 12.368], [4.706, 0.763, 11.367], [10.422, 0.994, 10.391], [7.849, 1.303, 7.98], [10.303, 8.498, 8.28], [2.657, 5.803, 8.54], [1.422, 5.841, 9.577], [7.112, 9.356, 7.598], [8.732, 4.411, 6.392], [4.313, 8.902, 7.777], [8.168, 8.371, 5.365], [1.011, 1.725, 9.462], [1.214, 9.789, 11.901], [0.025, 8.286, 9.877], [4.19, 2.051, 7.916], [7.878, 3.098, 5.9], [4.59, 9.962, 17.877], [6.406, 3.456, 17.315], [0.758, 6.057, 19.665], [6.059, 0.979, 17.523], [0.812, 4.4, 23.315], [2.745, 5.625, 17.556], [4.313, 4.401, 23.315], [0.813, 9.65, 23.316], [9.565, 1.991, 21.306], [4.518, 0.885, 19.68], [4.762, 9.32, 16.056], [7.813, 9.648, 23.315], [7.877, 10.326, 17.842], [4.428, 4.55, 16.881], [5.838, 7.191, 19.195], [4.314, 9.649, 23.315], [2.507, 7.053, 19.127], [6.064, 9.966, 21.496], [6.062, 1.993, 21.306], [9.564, 9.966, 21.495], [4.128, 8.375, 18.986], [8.499, 7.959, 14.38], [2.063, 6.739, 15.952], [2.562, 8.499, 22.886], [4.31, 7.209, 23.253], [2.737, 0.272, 18.025], [9.564, 3.249, 22.888], [1.053, 3.215, 19.145], [4.314, 5.834, 21.785], [7.815, 4.4, 23.316], [7.816, 7.208, 23.256], [4.315, 1.959, 23.262], [9.801, 7.419, 19.308], [2.563, 4.718, 21.497], [4.263, 6.023, 19.747], [6.518, 8.918, 18.341], [9.564, 4.713, 21.493], [6.064, 3.249, 22.889], [9.564, 8.498, 22.887], [7.714, 0.884, 19.594], [0.813, 7.207, 23.26], [4.315, 0.587, 21.79], [2.558, 7.245, 21.302], [4.23, 3.293, 18.725], [0.814, 1.958, 23.261], [1.003, 3.163, 15.138], [7.845, 4.951, 17.862], [0.809, 9.935, 17.95], [2.565, 1.996, 21.307], [9.352, 9.245, 18.59], [9.728, 2.452, 19.219], [2.563, 3.251, 22.89], [0.702, 0.772, 19.583], [1.916, 8.132, 17.318], [2.624, 2.032, 19.174], [6.065, 4.717, 21.497], [6.064, 7.242, 21.304], [6.069, 2.318, 19.155], [7.798, 6.284, 19.581], [7.861, 3.524, 19.381], [0.189, 10.525, 14.055], [7.815, 0.584, 21.788], [0.813, 5.836, 21.786], [3.875, 6.164, 15.381], [5.668, 4.045, 14.989], [7.813, 1.958, 23.258], [0.815, 0.586, 21.789], [7.78, 10.516, 15.687], [7.816, 5.833, 21.786], [9.567, 7.242, 21.304], [6.063, 8.499, 22.885], [2.564, 9.97, 21.498], [0.317, 6.218, 15.144], [8.508, 2.641, 15.152], [1.03, 8.564, 19.479], [9.331, 6.966, 15.712], [9.371, 1.284, 17.564], [2.704, 0.885, 14.564], [9.998, 2.605, 16.145], [6.579, 2.085, 15.663], [10.163, 0.909, 12.219], [1.981, 9.92, 13.737], [7.975, 5.554, 15.642], [9.085, 9.629, 14.726], [3.398, 2.842, 16.233], [6.834, 5.198, 14.243], [4.59, 8.019, 14.487], [9.565, 3.819, 17.453], [5.939, 5.916, 17.625], [1.0, 2.058, 12.673], [1.048, 1.251, 16.566], [10.014, 8.907, 16.132], [2.296, 8.402, 14.635], [9.246, 6.585, 17.545], [6.066, 6.643, 13.767]]}, "run_times": ["melt and quench of 2 cells with the learned potential PET-MAD, 64 runs (167 atoms): 2,076 to 5,847 s each on 4 vCPUs (AMD EPYC, Intel Xeon).", "r²SCAN relaxation, 128 runs (167 atoms): 122 to 1,165 s each on 16 vCPUs (AMD EPYC, Intel Xeon).", "HSE06 single point, 4 runs (167 atoms): 754 to 1,381 s each on 16 vCPUs (Intel Xeon)."]}